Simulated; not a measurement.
{"formula": "ScZr4Ru5", "space_group": "P4/mmm", "property": "Bader charges", "method": {"name": "r²SCAN, with Bader's analysis of the density", "program": "our DFT code", "known_error": "In our tests on over 100 crystals, our DFT code's and VASP's mean charges of an element differed by 0.01 e in the median, and by about 0.3 e at most, in perchlorates, where our DFT code's match a calculation with all the electrons."}, "notes": ["Sites are numbered by element in the order of the structure's list, and are given only where an element's atoms differ by 0.05 e or more.", "A Bader charge is not an oxidation state: in a salt it's usually smaller, and in an alloy it also counts how the atoms share the space.", "Our own script averages the atoms' charges, and gives any maximum of the density on a bond between two like atoms of a non-metal or metalloid to those atoms.", "Electrons between the atoms, as in an electride, count as an atom's unless the density has a maximum there."], "structure": {"cell": {"a": 3.25, "c": 16.244}, "sites": [["Sc", "1a", 0, 0, 0], ["Zr", "2g", 0, 0, 0.1961], ["Zr", "2g", 0, 0, 0.3989], ["Ru", "1d", 0.5, 0.5, 0.5], ["Ru", "2h", 0.5, 0.5, 0.1015], ["Ru", "2h", 0.5, 0.5, 0.3001]], "relaxed_in": "r²SCAN", "starting_structure": "a calculated one from the Open Quantum Materials Database"}, "values": {"mean_charges_e": {"Sc": 1.53, "Zr": 1.56, "Ru": -1.55}, "charges_of_unlike_sites_e": {"Ru1": -1.54, "Ru2": -1.59, "Ru3": -1.52}, "mean_basin_volumes_Å3": {"Sc": 10.2, "Zr": 12.9, "Ru": 21.9}}, "ground_state": {"method": "r²SCAN", "program": "our DFT code", "energy_above_hull_meV_per_atom": 9, "magnetic_order": "none"}, "run_times": {"this_property": ["Our DFT code, r²SCAN single point with Bader charges (10 atoms, 484 k-points): 23 s on 4 vCPUs (AMD EPYC)."]}}